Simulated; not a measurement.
{"formula": "K2Zr(IO3)6", "space_group": "R-3", "property": "infrared spectrum", "method": {"name": "r²SCAN, from the harmonic vibrations at Γ and the Born charges", "program": "dft", "known_error": "In our tests of r²SCAN on 200 measured infrared and Raman lines of 41 crystals, half of the frequencies were within 1.6% and nine in ten within 7%, soft ones worst, but no intensity was compared with a measurement."}, "notes": ["By symmetry, the optical modes are 13Ag + 13Eg, seen in Raman spectra alone; and 13Au + 13Eu, seen in infrared spectra alone.", "Only a few kinds of bond are examined in naming a mode's motion, so it may also stretch others.", "The lines are at their harmonic, transverse frequencies. Stability away from Γ wasn't calculated. Intensities are areas, averaged over directions and for a mole of the formula as it's written. A relative one has the largest as 100, and is null where symmetry forbids the line. Brackets give the direction of the field that is absorbed. Only the main shares of the kinetic energy are given.", "The values leave out spin–orbit coupling.", "The remaining notes are on the crystal's structure and ground state.", "The gap in r²SCAN is typically 20 to 30% too narrow, by our tests."], "values": {"infrared_active_lines": 26, "strongest_line_cm-1": 656, "its_intensity_km_per_mol": 8720, "total_intensity_km_per_mol": 21536, "highest_polar_longitudinal_frequency_cm-1": 830, "lines": [{"frequency_cm-1": 53, "symmetry": "Ag", "relative_intensity": null, "raman_active": true, "kinetic_energy": "I 67%, O 33%", "motion": "shifts IO₃ groups"}, {"frequency_cm-1": 64, "symmetry": "Au (∥ c)", "relative_intensity": 3, "raman_active": false, "kinetic_energy": "O 52%, K 26%"}, {"frequency_cm-1": 71, "symmetry": "Eg", "relative_intensity": null, "raman_active": true, "kinetic_energy": "I 53%, O 25%, K 22%", "motion": "shifts IO₃ groups"}, {"frequency_cm-1": 79, "symmetry": "Eu (⊥ c)", "relative_intensity": 5, "raman_active": false, "kinetic_energy": "I 59%, O 21%, K 17%", "motion": "shifts IO₃ groups"}, {"frequency_cm-1": 89, "symmetry": "Eg", "relative_intensity": null, "raman_active": true, "kinetic_energy": "I 52%, O 33%, K 15%", "motion": "shifts IO₃ groups"}, {"frequency_cm-1": 90, "symmetry": "Ag", "relative_intensity": null, "raman_active": true, "kinetic_energy": "I 80%, O 17%", "motion": "shifts IO₃ groups"}, {"frequency_cm-1": 90, "symmetry": "Au (∥ c)", "relative_intensity": 0, "raman_active": false, "kinetic_energy": "I 60%, O 34%", "motion": "shifts IO₃ groups"}, {"frequency_cm-1": 101, "symmetry": "Au (∥ c)", "relative_intensity": 0, "raman_active": false, "kinetic_energy": "K 40%, I 36%, O 21%"}, {"frequency_cm-1": 104, "symmetry": "Eu (⊥ c)", "relative_intensity": 2, "raman_active": false, "kinetic_energy": "I 59%, O 25%", "motion": "shifts IO₃ groups"}, {"frequency_cm-1": 108, "symmetry": "Ag", "relative_intensity": null, "raman_active": true, "kinetic_energy": "K 75%, I 19%"}, {"frequency_cm-1": 112, "symmetry": "Eg", "relative_intensity": null, "raman_active": true, "kinetic_energy": "K 55%, I 30%"}, {"frequency_cm-1": 117, "symmetry": "Eu (⊥ c)", "relative_intensity": 2, "raman_active": false, "kinetic_energy": "K 67%, I 19%"}, {"frequency_cm-1": 118, "symmetry": "Au (∥ c)", "relative_intensity": 0, "raman_active": false, "kinetic_energy": "O 45%, I 39%"}, {"frequency_cm-1": 120, "symmetry": "Eg", "relative_intensity": null, "raman_active": true, "kinetic_energy": "I 65%, O 32%", "motion": "shifts IO₃ groups"}, {"frequency_cm-1": 133, "symmetry": "Ag", "relative_intensity": null, "raman_active": true, "kinetic_energy": "I 53%, O 28%, K 19%", "motion": "shifts IO₃ groups"}, {"frequency_cm-1": 134, "symmetry": "Au (∥ c)", "relative_intensity": 1, "raman_active": false, "kinetic_energy": "O 52%, Zr 28%"}, {"frequency_cm-1": 150, "symmetry": "Ag", "relative_intensity": null, "raman_active": true, "kinetic_energy": "O 95%", "motion": "turns IO₃ groups"}, {"frequency_cm-1": 162, "symmetry": "Eu (⊥ c)", "relative_intensity": 8, "raman_active": false, "kinetic_energy": "O 80%", "motion": "turns IO₃ groups"}, {"frequency_cm-1": 171, "symmetry": "Eg", "relative_intensity": null, "raman_active": true, "kinetic_energy": "O 78%, I 19%", "motion": "turns IO₃ groups"}, {"frequency_cm-1": 177, "symmetry": "Eu (⊥ c)", "relative_intensity": 0, "raman_active": false, "kinetic_energy": "O 72%, Zr 17%", "motion": "turns IO₃ groups"}, {"frequency_cm-1": 190, "symmetry": "Ag", "relative_intensity": null, "raman_active": true, "kinetic_energy": "O 85%", "motion": "turns IO₃ groups"}, {"frequency_cm-1": 198, "symmetry": "Au (∥ c)", "relative_intensity": 0, "raman_active": false, "kinetic_energy": "O 73%, I 21%", "motion": "turns IO₃ groups"}, {"frequency_cm-1": 211, "symmetry": "Eg", "relative_intensity": null, "raman_active": true, "kinetic_energy": "O 92%", "motion": "turns IO₃ groups"}, {"frequency_cm-1": 219, "symmetry": "Eu (⊥ c)", "relative_intensity": 5, "raman_active": false, "kinetic_energy": "O 80%", "motion": "turns IO₃ groups"}, {"frequency_cm-1": 249, "symmetry": "Ag", "relative_intensity": null, "raman_active": true, "kinetic_energy": "O 94%", "motion": "turns IO₃ groups"}, {"frequency_cm-1": 261, "symmetry": "Eg", "relative_intensity": null, "raman_active": true, "kinetic_energy": "O 83%, I 17%", "motion": "turns IO₃ groups"}, {"frequency_cm-1": 272, "symmetry": "Au (∥ c)", "relative_intensity": 0, "raman_active": false, "kinetic_energy": "O 79%, Zr 17%"}, {"frequency_cm-1": 286, "symmetry": "Eu (⊥ c)", "relative_intensity": 20, "raman_active": false, "kinetic_energy": "O 67%, Zr 24%"}, {"frequency_cm-1": 315, "symmetry": "Au (∥ c)", "relative_intensity": 3, "raman_active": false, "kinetic_energy": "O 87%", "motion": "bends IO₃ groups"}, {"frequency_cm-1": 317, "symmetry": "Eg", "relative_intensity": null, "raman_active": true, "kinetic_energy": "O 90%", "motion": "bends IO₃ groups"}, {"frequency_cm-1": 324, "symmetry": "Eu (⊥ c)", "relative_intensity": 5, "raman_active": false, "kinetic_energy": "O 88%", "motion": "bends IO₃ groups"}, {"frequency_cm-1": 348, "symmetry": "Ag", "relative_intensity": null, "raman_active": true, "kinetic_energy": "O 94%", "motion": "bends IO₃ groups"}, {"frequency_cm-1": 353, "symmetry": "Ag", "relative_intensity": null, "raman_active": true, "kinetic_energy": "O 80%, I 19%", "motion": "bends IO₃ groups"}, {"frequency_cm-1": 361, "symmetry": "Eg", "relative_intensity": null, "raman_active": true, "kinetic_energy": "O 92%", "motion": "bends IO₃ groups"}, {"frequency_cm-1": 362, "symmetry": "Eu (⊥ c)", "relative_intensity": 12, "raman_active": false, "kinetic_energy": "O 86%", "motion": "bends IO₃ groups"}, {"frequency_cm-1": 385, "symmetry": "Au (∥ c)", "relative_intensity": 8, "raman_active": false, "kinetic_energy": "O 82%", "motion": "bends IO₃ groups"}, {"frequency_cm-1": 406, "symmetry": "Eu (⊥ c)", "relative_intensity": 9, "raman_active": false, "kinetic_energy": "O 75%", "motion": "bends IO₃ groups"}, {"frequency_cm-1": 412, "symmetry": "Eg", "relative_intensity": null, "raman_active": true, "kinetic_energy": "O 89%", "motion": "bends IO₃ groups"}, {"frequency_cm-1": 417, "symmetry": "Ag", "relative_intensity": null, "raman_active": true, "kinetic_energy": "O 95%", "motion": "bends IO₃ groups"}, {"frequency_cm-1": 429, "symmetry": "Au (∥ c)", "relative_intensity": 4, "raman_active": false, "kinetic_energy": "O 78%", "motion": "bends IO₃ groups"}, {"frequency_cm-1": 656, "symmetry": "Eu (⊥ c)", "relative_intensity": 100, "raman_active": false, "kinetic_energy": "O 92%", "motion": "stretches I–O antisymmetrically"}, {"frequency_cm-1": 673, "symmetry": "Eg", "relative_intensity": null, "raman_active": true, "kinetic_energy": "O 94%", "motion": "stretches I–O antisymmetrically"}, {"frequency_cm-1": 674, "symmetry": "Au (∥ c)", "relative_intensity": 6, "raman_active": false, "kinetic_energy": "O 94%", "motion": "stretches I–O antisymmetrically"}, {"frequency_cm-1": 737, "symmetry": "Au (∥ c)", "relative_intensity": 45, "raman_active": false, "kinetic_energy": "O 89%", "motion": "stretches I–O antisymmetrically"}, {"frequency_cm-1": 738, "symmetry": "Ag", "relative_intensity": null, "raman_active": true, "kinetic_energy": "O 89%", "motion": "stretches I–O antisymmetrically"}, {"frequency_cm-1": 749, "symmetry": "Eu (⊥ c)", "relative_intensity": 5, "raman_active": false, "kinetic_energy": "O 87%", "motion": "stretches I–O antisymmetrically"}, {"frequency_cm-1": 753, "symmetry": "Ag", "relative_intensity": null, "raman_active": true, "kinetic_energy": "O 89%", "motion": "stretches I–O"}, {"frequency_cm-1": 758, "symmetry": "Eg", "relative_intensity": null, "raman_active": true, "kinetic_energy": "O 88%", "motion": "stretches I–O"}, {"frequency_cm-1": 793, "symmetry": "Eu (⊥ c)", "relative_intensity": 2, "raman_active": false, "kinetic_energy": "O 91%", "motion": "stretches I–O"}, {"frequency_cm-1": 801, "symmetry": "Au (∥ c)", "relative_intensity": 0, "raman_active": false, "kinetic_energy": "O 92%", "motion": "stretches I–O"}, {"frequency_cm-1": 821, "symmetry": "Eg", "relative_intensity": null, "raman_active": true, "kinetic_energy": "O 90%", "motion": "stretches I–O"}, {"frequency_cm-1": 854, "symmetry": "Ag", "relative_intensity": null, "raman_active": true, "kinetic_energy": "O 95%", "motion": "stretches I–O"}]}, "structure": {"cell": {"a": 11.453, "c": 11.488}, "sites": [["K", "6c", 0, 0, 0.3277], ["Zr", "3a", 0, 0, 0], ["I", "18f", 0.0094, 0.3936, 0.7814], ["O", "18f", 0.0498, 0.5772, 0.3555], ["O", "18f", 0.0538, 0.1625, 0.1115], ["O", "18f", 0.0738, 0.552, 0.1166]], "relaxed_in": "r²SCAN", "starting_structure": "a calculated one from the Materials Cloud three-dimensional crystals database, as copied in the data set Massive Atomic Diversity"}, "ground_state": {"method": "r²SCAN", "program": "dft", "energy_above_hull_meV_per_atom": 0, "magnetic_order": "none"}, "notes_on_the_results": {"notes": ["The Born charges, as means over directions and each element's atoms, are 1.30 for K, 6.42 for Zr, 4.22 for I and −1.91 for O. A line's dipole needn't follow from the mean Born charges, since their principal values run from 2.86 to 5.47 for I and from −4.58 to −0.91 for O."]}, "run_times": {"this_property": ["r²SCAN DFPT Γ-point phonons, permittivity and Born charges with their ground state (27 atoms, 3×3×3 k-mesh, further k-points of its own for the field's response): 70 s on 16 vCPUs (Intel Xeon)."]}}